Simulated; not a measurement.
{"formula": "Cs2Lu7CCl18", "space_group": "R-3", "property": "lattice thermal conductivity", "of": {"temperature_K": 300}, "method": {"name": "harmonic phonons by finite displacements in r²SCAN+rVV10", "program": "Our DFT code for the forces and phonopy 4.13 for the interpolation, with our own scripts for the force constants and sums", "known_error": "In our tests of r²SCAN, 11 of 136 crystals with a measured structure had an imaginary mode, and in 7 crystals whose lowest mode was at 20i to 73i cm⁻¹, VASP's lay within 9 cm⁻¹ of it."}, "notes": ["The electrons are smeared by 0.15 eV, which weakens any anomaly that comes from the Fermi surface.", "The k-points can move a metal's low modes far: in our tests a denser mesh raised one by half in one metal, and made a large imaginary one real in another.", "The spectrum is that of this magnetic state, and weak moments that the real metal lacks could hide an instability.", "Wavevectors q are in the reciprocal axes of the conventional cell.", "The remaining notes are on the crystal's structure and ground state.", "Without a U, r²SCAN+rVV10 can turn an insulating oxide or halide with moments into a metal.", "r²SCAN+rVV10 can give a metal moments that are too large, or that the real one lacks, and can choose the wrong order."], "caution": "Some of these results are doubtful; see the notes after them.", "structure": {"cell": {"a": 9.684, "c": 26.853}, "sites": [["Cs", "6c", 0, 0, 0.2779], ["Lu", "3a", 0, 0, 0], ["Lu", "18f", 0.055, 0.232, 0.5521], ["C", "3b", 0, 0, 0.5], ["Cl", "18f", 0.0431, 0.2374, 0.9446], ["Cl", "18f", 0.0422, 0.2376, 0.1687], ["Cl", "18f", 0.0548, 0.2378, 0.3883]], "relaxed_in": "r²SCAN+rVV10", "starting_structure": "a calculated one from the Materials Project"}, "values": {"conductivity_W_per_m_K": null}, "ground_state": {"method": "r²SCAN+rVV10", "program": "our DFT code", "energy_above_hull_meV_per_atom": 0, "magnetic_order": "ferromagnetic", "kind_of_order_is_decided_in_this_method": false}, "notes_on_the_results": {"notes": ["No conductivity was calculated, since the Boltzmann equation needs every phonon to be real.", "The imaginary modes weren't calculated again with more k-points, although too few can make one where the bands are steep.", "There are imaginary modes at 2 of the 2 wavevectors that were calculated. The lowest calculated mode is 79i cm⁻¹ at q = (0, 1/2, 1). It has 70% of its kinetic energy on Lu and 29% on Cl. Cl moves furthest. So in r²SCAN the crystal would distort at 0 K, but that functional can invent such a mode in a magnetic metal. In our test it gave a stable ferromagnet (hcp Co) a mode of about 250i cm⁻¹ in two codes, where PBEsol has a real one at 266 cm⁻¹.", "The remaining notes are on the crystal's structure and ground state.", "The magnetic order is undecided, since a rougher run with opposed spins, which are slight within the atomic spheres, ended near or below parallel spins and wasn't followed up.", "The ground state's Fermi level lies less than 0.1 eV above a gap of about 3.1 eV, with 1 electron between them for every 28 atoms. A functional without exact exchange, or a high symmetry, can spread out a carrier that the real crystal traps."]}, "run_times": {"this_property": ["Our DFT code, r²SCAN+rVV10 single point, 76 runs (spin-polarised): from 31 s (28 atoms, 4×4×4 k-mesh) to 11 min (56 atoms, 32 k-points) on 16 vCPUs, summing to 4.2 h.", "phonopy, phonon spectrum and thermal properties from given force constants (28 atoms): 3 s on 4 vCPUs (AMD EPYC).", "phonopy, phonon density of states from given force constants (28 atoms): 2 s on 4 vCPUs (AMD EPYC).", "Together these used 67 vCPU-hours."]}}